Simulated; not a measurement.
{"formula": "Sr3Al2As4", "space_group": "C2/c", "property": "vacancy", "of": {"defect": "Sr vacancy", "site": ["Sr", "4e", 0, 0.0982, 0.25], "charge": 0}, "method": {"name": "r²SCAN+rVV10 supercell, relaxed in a fixed cell", "program": "dft", "known_error": "In 25 pure metals the vacancy's energy was 0.3 eV from the measured one on average and up to 1.1 eV off, and five vacancies other than O's in compounds with a gap were 0.2 to 1.1 eV too low; no alloy or metallic compound was checked, and of magnetic compounds only two oxides, whose O vacancies were 0.3 and 0.9 eV too high."}, "notes": ["It is in a supercell of 72 atoms that repeats every 12.5 Å.", "In the compound the chemical potential of Sr is at most its element's, and wherever it is lower, the vacancy costs less by as much.", "This functional tends to spread holes that may really be localised, with a distortion and a deep level, and no starting structure was made to localise a single one.", "Only the neutral defect was calculated, though in a crystal with a gap a charged one may cost less.", "An element's sites are numbered in the order in which the structure lists them.", "The remaining notes are on the crystal's structure and ground state.", "The gap in r²SCAN+rVV10 is typically 20 to 30% too narrow, by our tests."], "values": {"formation_energy_with_its_atom_put_in_its_element_eV": 4.53, "the_same_with_no_atom_moved_eV": 4.99, "element_as": "fcc Sr (space group Fm-3m, ferromagnetic in r²SCAN+rVV10, unlike the real metal; the moments lower that metal by about 8 meV per Sr atom)", "change_of_net_moment_muB": null}, "structure": {"cell": {"a": 13.5, "b": 10.442, "c": 6.806, "beta": 90.48}, "sites": [["Sr", "4e", 0, 0.0982, 0.25], ["Sr", "8f", 0.1221, 0.3704, 0.5381], ["Al", "8f", 0.205, 0.1234, 0.9189], ["As", "8f", 0.116, 0.3245, 0.0245], ["As", "8f", 0.159, 0.0822, 0.5741]], "relaxed_in": "r²SCAN+rVV10", "starting_structure": "a calculated one from the Materials Project"}, "ground_state": {"method": "r²SCAN+rVV10", "program": "dft", "energy_above_hull_meV_per_atom": 0, "magnetic_order": "none"}, "notes_on_the_results": {"notes": ["Of the sites that DFT relaxed, the cheapest is Sr1.", "Relaxing moves the nearest atoms: 6 As by between 0.05 Å inwards and 0.08 Å outwards; 2 Al by 0.11 Å inwards.", "It has no moment. A state with 1.2 μB lies 0.02 eV lower in this cell. It was set aside, since it lies higher once each has its estimated correction for band filling. That estimate is rough for such a vacancy, so its moment is unsure. The crystal's gap in r²SCAN+rVV10 is 1.48 eV, and the vacancy leaves 2.0 holes in the valence band or near it. Electrons or holes crowd the band of so small a cell, and an estimate of that, 0.39 eV, has been taken off the energy. Even so, the vacancy's energy can lie 0.5 eV from a lone one's.", "A learned potential (PET-OMat) gave DFT its first guesses, and found no other low minimum by pushing the atoms around this vacancy. From the undistorted crystal, DFT reached the same energy. Eight further starting structures for DFT had a new bond between two of the vacancy's anions. Those gave no clearly lower form. Also relaxed: Sr2 from its first guess, 0.03 eV higher (its largest move is Sr's 0.30 Å); Sr2 from a starting structure with bonded anions, 1.04 eV higher (its largest move is As's 0.91 Å and its shortest new contact is As–As at 2.69 Å)."]}, "run_times": {"this_property": ["The learned potential PET-OMat, relaxations of a supercell with a vacancy (71 atoms, 2 defect positions): 41 s on 16 vCPUs (AMD EPYC).", "r²SCAN+rVV10 relaxation in a fixed cell, 24 runs (3 k-points): from 34 s (71 atoms, 9 steps) to 2.1 min (71 atoms, spin-polarised, 5 steps) on 16 vCPUs, summing to 27 min.", "r²SCAN+rVV10 single point, 28 runs (71 atoms): from 15 s (3 k-points) to 96 s (3 k-points, spin-polarised) on 16 vCPUs, summing to 22 min.", "r²SCAN+rVV10 single point, 2 runs (18 atoms): 12 s (12 k-points) and 19 s (32 k-points) on 4 vCPUs (Intel Xeon).", "Together these used 13 vCPU-hours.", "Its runs, timed or not, include those on the perfect crystal, but not any shared ones behind its element's energy."]}}